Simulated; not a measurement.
{"formula": "Ca3Ag8", "space_group": "Im-3m", "property": "dilute substitutional solute", "of": {"solute": "Mn"}, "method": {"name": "r²SCAN supercell, relaxed in a fixed cell and corrected for its strain", "program": "dft", "known_error": "In pure non-magnetic metals, plain r²SCAN missed 22 measured heats of solution by 0.13 eV on average and up to 0.5, 32 changes of volume by 0.6 Å³ and up to 3.8, with transition metals' the worst, and 18 bindings with a vacancy by 0.07 eV and up to 0.2, and all three heats at saturation were 0.3 to 0.7 eV too high; no compound was checked."}, "notes": ["One atom of Mn took the place of one of Ag or Ca in a supercell of 66 atoms that repeats every 9.9 Å, and the atoms were relaxed in the fixed cell. Each of three unlike sites was calculated.", "An element's sites are numbered in the order in which the structure lists them."], "values": {"replaces": "Ag", "site": ["Ag", "24h", 0, 0.3393, 0.3393], "heat_of_solution_from_its_element_eV": 0.37, "chemical_potential_of_the_replaced_atom_for_that_heat_from_its_element_eV": -0.1, "heat_of_solution_at_saturation_eV": 0.37, "change_of_volume_Å3_per_solute_atom": -2.6, "solute_moment_μB": 4.2}, "structure": {"cell": {"a": 9.919}, "sites": [["Ca", "12e", 0.2825, 0, 0], ["Ag", "8c", 0.25, 0.25, 0.25], ["Ag", "24h", 0, 0.3393, 0.3393]], "relaxed_in": "r²SCAN", "starting_structure": "a calculated one from the Materials Project"}, "ground_state": {"method": "r²SCAN", "program": "dft", "energy_above_hull_meV_per_atom": 38, "magnetic_order": "none"}, "notes_on_the_results": {"notes": ["Its heat of solution on Ag2 is 0.37 eV, counted from antiferromagnetic δ-Mn (space group Im-3m, lower in r²SCAN than its usual form). By these energies the host lies above a mixture of other phases, and so can't grow in equilibrium. The conditions that those would set stand in for its growth, with a chemical potential, counted from the element at 0 K, of −0.10 eV for Ag. The heat would be 0.48 eV on Ag1 and 1.09 eV on Ca. None of the compounds of Mn that were calculated would form first in that growth, so the heat at saturation is the same. The higher the heat at saturation, the less dissolves. The host lies 38 meV per atom above its competing phases of other formulas, and is taken as level with them for the chemical potentials, which is a convention: setting them by the host and some of those phases could move a heat by many times that much.", "With the Mn on Ag2, relaxing moves the nearest atoms: 8 Ag by 0.06 Å inwards on average; 2 Ca by 0.09 Å outwards. The Mn stays on the site, and as nearest neighbours has 8 Ag at 2.73 to 3.08 Å and 2 Ca at 3.21 Å. By the cell's stress and the host's bulk modulus, each atom of Mn would shrink the crystal by 2.6 Å³, or 12% of a mean atom's volume. The Mn has a moment of 4.22 μB. A real solute's may fluctuate or be screened, which this calculation can't show, and its size and heat depend on it. The cell has a net moment of 4.07 μB, along the solute's.", "On Ag1 the Mn would change the volume by +0.9 Å³, has a moment of 4.27 μB, and has 6 Ag at 2.74 Å. On Ca it would change the volume by −11.8 Å³, has a moment of 4.61 μB, and has 12 Ag at 2.92 to 3.61 Å.", "No site between the atoms was calculated. Each cell was relaxed again after the Mn had been pushed 0.3 Å off its place, so that no symmetry could hold it. That gained no more than 0.02 eV. A lower form may still have been missed. Zero-point motion and the entropy of vibrations are left out."]}, "run_times": {"this_property": ["Choice of a supercell: 2 s on 16 vCPUs (AMD EPYC).", "r²SCAN single point (22 atoms, 300 k-points): 1.8 min on 4 vCPUs (Intel Xeon Platinum 8488C).", "r²SCAN single point, 10 runs: from 31 s (22 atoms, 300 k-points) to 13 min (66 atoms, 100 k-points, spin-polarised) on 16 vCPUs, summing to 33 min.", "r²SCAN relaxation in a fixed cell, 12 runs (66 atoms, 16 k-points): from 34 s (4 steps) to 5.3 min (spin-polarised, 5 steps) on 16 vCPUs, summing to 28 min.", "Together these used 17 vCPU-hours.", "Its runs, timed or not, include those on the perfect crystal, but not any shared ones behind its elements' energies and its competing phases."]}}